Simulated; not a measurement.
{"formula": "MgHgSn2As4", "space_group": "I-4", "property": "point defect", "of": {"defect": "C on As's site"}, "method": {"name": "HSE06 supercell at one k-point, with the atoms held where r²SCAN+rVV10 left them after a search in PBEsol, and corrected for its size", "program": "VASP 6.6.1, with our DFT code for the band gap and the permittivities, and pydefect 0.10.1 for the correction"}, "notes": ["Only the nearest neighbours are listed, so longer bonds may be left out.", "A shallow level's depth isn't the hybrid's own, since the model takes its mass and permittivity from the study in r²SCAN.", "The remaining notes are on the crystal's structure and ground state.", "The ground state's two gaps alone don't show whether spin–orbit coupling has inverted the bands."], "caution": "Some of these results are doubtful; see the notes after them.", "structure": {"cell": {"a": 6.095, "c": 11.921}, "sites": [["Mg", "2a", 0, 0, 0], ["Hg", "2c", 0, 0.5, 0.25], ["Sn", "2b", 0, 0, 0.5], ["Sn", "2d", 0, 0.5, 0.75], ["As", "8g", 0.2467, 0.2518, 0.8766]], "relaxed_in": "r²SCAN+rVV10", "starting_structure": "a calculated one from the Open Quantum Materials Database"}, "values": {"host_band_gap_eV": 0.46, "stable_charges": [0, -1], "transition_levels": [{"charges": "0/-1", "above_valence_band_eV": 0.01, "below_conduction_band_eV": 0.44, "kind": "shallow acceptor"}]}, "ground_state": {"method": "r²SCAN+rVV10", "program": "our DFT code", "energy_above_hull_meV_per_atom": 13, "magnetic_order": "none"}, "notes_on_the_results": {"notes": ["Charges from +1 to −1 were calculated, in a supercell of 48 atoms whose images lie 11.3 Å apart. There, at one mean-value k-point, away from Γ, VASP relaxed ten defect structures with PBEsol, and then, with r²SCAN+rVV10, the best at each charge that the defect held. A relaxation stops, often at its first step in the second functional, once it is predicted to gain under 4 meV more in the first or 8 meV in the second, and that gain is counted. One that runs out of steps may have up to 50 meV left. The size correction (after Kumagai and Oba) uses a static permittivity of 15.8 to 17.1 by axis, from our DFT code's perturbation theory with r²SCAN. That functional gives this crystal a direct gap of only 0.19 eV, so the permittivity is a rough one, from a coarse k-mesh that avoids the points of high symmetry.", "VASP then ran HSE06 on two of the defect's structures and on the perfect cell, with the atoms held. Those are the states that were stable in r²SCAN or might become so, and the hybrid hasn't tested any other charge. The valence-band top is the perfect cell's highest level, moved by r²SCAN's step from its k-point to the true top, and the gap of 0.5 eV is HSE06's by our DFT code. These values leave out spin–orbit coupling, which narrows the ground state's gap by 0.09 eV.", "As the Fermi level rises through the gap, the defect's charge goes from 0 to −1. (0/−1) is shallow: no deeper state of its hole was found, and a hydrogen-like model with a calculated band mass of 0.29 free-electron masses binds it by roughly 0.014 eV. No positive state was found to be stable in the gap.", "Counting from the valence-band top, the study from r²SCAN+rVV10's energies, in the same gap, has (0/−1) shallow, about 0.014 eV from the valence-band top by a hydrogen-like model.", "At a charge of −1, it has 1 Mg at 2.16 Å, 2 Sn at 2.18 Å and 1 Hg at 2.23 Å, where As had 1 Mg at 2.60 Å, 2 Sn at 2.61 Å and 1 Hg at 2.65 Å.", "In HSE06 some of the charge is in a band at a charge of 0, so that state is left out.", "These further numbers aren't settled. A state at a charge of 0 isn't counted, since some of the charge is in a band. If it is counted, then by HSE06's own states, at 0 and −1, (0/−1) lies 0.06 eV above the valence-band top. The energy of so spread a hole depends on the cell. At its one k-point, the perfect crystal's highest filled level lies 0.17 eV below the valence-band top, and the hole gains up to 0.10 eV by exchange with itself.", "The remaining notes are on the crystal's structure and ground state.", "In r²SCAN+rVV10, a gap as narrow as this crystal's is often half the real one, or less."], "on_the_method": {"known_error": "Only two deep acceptors' levels were checked, which were 0.06 and 0.13 eV deeper than measured."}}, "run_times": {"this_property": ["Our DFT code, r²SCAN single point, 2 runs (8 atoms): 10 s (4×4×4 k-mesh) and 21 s (200 k-points) on 4 vCPUs (Intel Xeon Platinum 8259CL).", "Our DFT code, r²SCAN single point with band energies, 3 runs (8 atoms, 5×5×5 k-mesh): from 15 s (bands at 3 k-points) to 30 s (bands at 97 k-points) on 4 vCPUs (Intel Xeon), summing to 62 s.", "Our DFT code, HSE06 single point (8 atoms, 75 k-points): 71 s on 16 vCPUs (AMD EPYC).", "Our DFT code, HSE06 single point with band energies (8 atoms, 75 k-points, bands at 3 k-points): 2.0 min on 16 vCPUs (AMD EPYC).", "Our DFT code, r²SCAN single point with band energies (8 atoms, 75 k-points, bands at 4 k-points): 12 s on 4 vCPUs (AMD EPYC).", "Our DFT code, r²SCAN DFPT permittivity and Born charges with their ground state (8 atoms, 4×4×4 k-mesh): 3.4 min on 16 vCPUs (AMD EPYC).", "Our DFT code, r²SCAN DFPT Γ-point phonons with their ground state (8 atoms, 4×4×4 k-mesh): 11 min on 16 vCPUs (AMD EPYC).", "pydefect, finite-size charge corrections, 10 runs: 2 to 4 s each on 4 vCPUs (AMD EPYC), summing to 29 s.", "Its runs, timed or not, include those on the perfect crystal, and the semilocal search for the defect's structures."]}}